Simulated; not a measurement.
{"material": "amorphous SiO₂/largely crystalline HfO₂ with an oxide layer of Pa", "family": "dipole layers between amorphous silica and largely crystalline hafnia", "design": {"dopant": "Pa", "codopant": null, "share": 50}, "added_cations_1e14_per_cm2": {"Pa": 7.26}, "method": "Learned potentials made this structure. NEP89 quenched the two films, and PET-MAD relaxed them, and then, with every mass set to 25 u, melted the middle of the stack at 5000 K, held it at 3200 K for 4.5 ps, cooled it to 1400 K in 9 ps and then to 100 K, and relaxed it. r²SCAN at 500 eV (PAW, Γ point, dipole correction) then relaxed it for up to 12 steps, towards 0.12 eV/Å. Atoms tagged 0 stayed where the potentials put them, and those tagged 2 moved as one body. The undoped stacks' and crystalline oxides' values were calculated beforehand in the DFT code, with the same PAW files. A threshold shift is the vacuum step of a blank, which is the same stack with a layer of HfO₂, less this stack's.", "check_against_measurements": "This method missed its check: for six elements, differences between mean shifts were 0.32 V off, where 0.25 was allowed and predicting no change gives 0.44. That supports a large change's direction, and not its size. The other quantities are unchecked. No measured shift was compared for Pa.", "limits": "There is no silicon channel, gate metal or fixed charge, and the layer was put at the interface by hand. The potentials have no explicit long-range electrostatics. PET-MAD's energies favour large dipoles more than r²SCAN's do, so it probably exaggerates differences between layers. The slab's free faces can set its gap. The melt's height is fixed by an assumed volume for each oxide, which the added thickness mostly repeats.", "note": "This is one small glass. Its step scatters from glass to glass by 0.6 to 1.2 V, depending on the layer, so only the mean of many is a prediction. A state's shares are as the DFT code divides it among the atoms, and another division would give other shares.", "zero_of_the_shifts": "The blank only adds HfO₂ to HfO₂, which should shift nothing, yet its vacuum step lies 0.26 ± 0.05 V from that of the stack with no layer, for an unknown cause. So the zero of these shifts is unsure by about that much, and those from the blank were mostly more negative than the measured ones.", "threshold_shift_of_all_cells_V": {"mean": -0.263, "standard_error": 0.056, "cells": 127, "mean_from_the_stack_with_no_layer": 0.001}, "r2SCAN": {"vacuum_step_hafnia_less_silica_eV": -1.41, "slab_gap_eV": 2.852, "highest_filled_state_shares": {"O": 0.94, "Si": 0.0, "Hf": 0.05, "Pa": 0.01}, "lowest_empty_state_shares": {"O": 0.12, "Si": 0.0, "Hf": 0.01, "Pa": 0.88}, "threshold_shift_V": 0.642, "largest_force_left_eV_per_angstrom": 0.526, "dopants": {"Pa": {"effective_coordination_number": 5.88, "oxygen_bond_angstrom": 2.196, "share_of_its_oxygens_on_Si": 0.27, "share_of_its_oxygens_on_Hf": 0.68}}, "Si_O_Si_bridges": 42, "oxygens_on_one_Si": 12, "O_O_bonds": 0}, "structure_from_the_learned_potentials": {"cell_angstrom": [10.5, 10.5, 30.0], "elements": "O Si Si O O Si Si O O Si O O O O O O Si Si O O O O O Si O O O O O Si O O Si Si Si O O O O O Si O Si O O Si O Si O O O O O O Si Si Si O Si O Si O O O O O Si Si Si O O O O O Hf O O O O O Hf O Hf O Hf O O O O Hf O O O O O Hf O Hf Hf O Hf O O Hf Hf O O O O Hf O O Hf O O Hf Hf O Hf Hf O Hf Hf O O O Hf O O O O Hf O Hf O O Hf Hf O O O O O O O Pa O Pa Pa O O O O O O Pa Pa O O O O O O O O O Pa O Pa O O Pa", "tags": "1000100101101101111100110000111110100111001011001001100111001011001001112222122121212212112222211222212112121122122112121111112121122112221111111111111111111111111111111111", "positions_angstrom": [[10.024, 5.712, 11.38], [0.858, 0.258, 6.624], [0.683, 7.931, 6.276], [0.767, 7.976, 7.906], [6.067, 10.225, 19.124], [5.648, 7.048, 6.531], [1.409, 3.101, 6.689], [6.837, 1.922, 15.999], [6.904, 7.275, 5.478], [6.869, 7.656, 16.148], [10.149, 8.764, 12.932], [8.52, 2.298, 8.152], [7.432, 2.033, 12.922], [6.834, 10.181, 11.997], [2.857, 6.079, 7.996], [1.526, 10.352, 11.905], [4.514, 6.949, 14.121], [7.816, 0.942, 11.824], [7.173, 5.652, 11.457], [2.334, 9.109, 9.833], [10.346, 3.455, 6.431], [1.143, 9.414, 5.742], [2.74, 1.386, 10.175], [10.467, 9.83, 11.751], [4.306, 6.373, 5.875], [8.108, 4.556, 6.93], [7.948, 8.412, 7.563], [8.141, 2.042, 5.678], [9.385, 0.539, 11.883], [7.912, 2.799, 9.569], [8.85, 3.666, 10.576], [1.178, 3.5, 10.798], [5.68, 6.358, 11.443], [8.178, 8.204, 5.942], [5.749, 9.459, 11.059], [1.36, 10.481, 8.147], [1.685, 6.778, 5.748], [4.262, 10.085, 11.284], [6.227, 9.534, 9.511], [4.892, 6.025, 12.82], [8.206, 0.493, 6.232], [6.148, 6.028, 7.679], [0.613, 1.255, 15.596], [6.993, 0.261, 7.327], [1.561, 4.939, 12.891], [2.742, 10.363, 10.793], [1.627, 2.932, 8.276], [8.802, 3.104, 6.755], [10.284, 9.292, 10.172], [5.395, 8.51, 7.26], [6.852, 3.969, 9.181], [9.873, 0.248, 15.319], [4.707, 6.091, 10.15], [9.749, 0.4, 6.746], [2.838, 5.842, 6.402], [2.261, 2.87, 9.752], [8.598, 5.283, 10.72], [5.043, 0.679, 14.282], [6.639, 9.308, 7.995], [1.596, 1.596, 6.056], [1.027, 5.038, 11.37], [2.412, 4.269, 6.116], [5.894, 7.933, 11.488], [7.411, 1.509, 10.344], [9.667, 7.594, 5.753], [8.064, 9.692, 5.237], [3.3, 5.554, 9.518], [0.899, 9.18, 8.997], [7.376, 5.182, 8.247], [8.44, 5.947, 9.217], [8.625, 9.908, 18.827], [3.49, 3.933, 9.621], [4.586, 6.559, 22.951], [4.256, 8.309, 24.762], [3.108, 10.059, 24.336], [7.065, 4.809, 24.716], [3.398, 6.849, 18.819], [9.509, 8.312, 24.759], [7.108, 10.062, 22.757], [0.687, 9.931, 19.24], [0.444, 1.309, 23.23], [0.739, 4.812, 21.074], [5.7, 4.808, 23.238], [8.5, 1.437, 20.442], [3.11, 3.059, 24.334], [1.813, 4.814, 24.712], [8.493, 8.387, 20.858], [7.114, 6.553, 22.755], [2.375, 5.067, 17.258], [7.384, 10.158, 20.672], [4.584, 3.059, 22.943], [4.582, 10.062, 22.952], [9.835, 6.563, 22.946], [1.811, 1.309, 24.702], [9.508, 4.814, 24.763], [2.106, 9.944, 20.674], [0.724, 8.241, 21.091], [8.364, 6.56, 24.339], [5.699, 1.311, 23.241], [9.506, 1.305, 24.758], [8.362, 3.06, 24.344], [5.962, 8.375, 20.996], [1.858, 3.063, 22.75], [9.811, 4.945, 19.447], [1.914, 3.008, 20.649], [7.114, 3.06, 22.758], [10.043, 4.543, 17.368], [9.834, 3.063, 22.954], [0.702, 1.29, 21.055], [10.027, 1.073, 19.099], [9.828, 10.059, 22.941], [7.067, 8.309, 24.708], [9.913, 8.247, 19.33], [1.858, 10.056, 22.749], [1.863, 6.559, 22.75], [7.148, 3.131, 20.626], [7.323, 6.543, 20.667], [4.253, 1.314, 24.762], [4.863, 8.316, 19.223], [3.11, 6.558, 24.337], [3.204, 1.293, 20.754], [6.06, 2.491, 14.207], [2.134, 6.602, 20.622], [7.741, 8.95, 15.524], [8.682, 6.596, 19.126], [5.912, 6.53, 19.191], [0.449, 4.813, 23.235], [0.557, 6.569, 15.332], [1.815, 8.311, 24.706], [7.191, 4.151, 14.803], [2.86, 2.93, 18.752], [8.362, 10.059, 24.338], [7.064, 1.314, 24.717], [1.241, 3.371, 17.318], [6.254, 8.452, 17.43], [4.255, 4.805, 24.757], [0.448, 8.313, 23.231], [5.696, 8.31, 23.238], [7.916, 6.466, 16.404], [6.04, 1.325, 21.16], [5.954, 4.787, 21.08], [1.616, 8.945, 15.361], [4.349, 3.342, 13.595], [3.306, 8.263, 20.866], [3.925, 8.409, 13.769], [3.587, 10.056, 15.143], [0.906, 1.288, 17.245], [2.593, 3.964, 14.448], [7.344, 0.183, 17.041], [1.933, 0.94, 14.695], [4.868, 0.541, 16.973], [3.076, 2.981, 16.081], [5.816, 7.174, 15.041], [8.504, 4.802, 21.014], [8.717, 1.617, 17.608], [4.37, 1.207, 18.896], [2.066, 7.101, 16.684], [5.608, 4.71, 17.087], [5.655, 2.912, 19.114], [0.748, 6.576, 19.114], [3.678, 8.413, 16.695], [0.482, 2.911, 15.382], [2.023, 5.958, 10.458], [10.213, 8.334, 17.187], [0.358, 3.043, 19.231], [3.366, 9.848, 18.974], [4.517, 4.849, 18.764], [3.22, 4.798, 20.527], [10.01, 8.498, 15.098], [3.41, 6.072, 14.952], [7.972, 3.92, 18.795], [7.807, 4.271, 16.689]]}, "structure_after_r2SCAN": {"cell_angstrom": [10.5, 10.5, 30.0], "elements": "O Si Si O O Si Si O O Si O O O O O O Si Si O O O O O Si O O O O O Si O O Si Si Si O O O O O Si O Si O O Si O Si O O O O O O Si Si Si O Si O Si O O O O O Si Si Si O O O O O Hf O O O O O Hf O Hf O Hf O O O O Hf O O O O O Hf O Hf Hf O Hf O O Hf Hf O O O O Hf O O Hf O O Hf Hf O Hf Hf O Hf Hf O O O Hf O O O O Hf O Hf O O Hf Hf O O O O O O O Pa O Pa Pa O O O O O O Pa Pa O O O O O O O O O Pa O Pa O O Pa", "tags": "1000100101101101111100110000111110100111001011001001100111001011001001112222122121212212112222211222212112121122122112121111112121122112221111111111111111111111111111111111", "positions_angstrom": [[10.027, 5.696, 11.392], [0.858, 0.258, 6.624], [0.683, 7.931, 6.276], [0.767, 7.976, 7.906], [6.024, 10.478, 18.968], [5.648, 7.048, 6.531], [1.409, 3.101, 6.689], [6.595, 2.441, 16.371], [6.904, 7.275, 5.478], [7.02, 7.847, 16.052], [10.216, 8.82, 12.884], [8.52, 2.298, 8.152], [7.6, 1.982, 13.027], [6.834, 10.212, 12.011], [2.857, 6.079, 7.996], [1.531, 10.428, 11.85], [4.554, 7.073, 14.185], [7.838, 0.959, 11.821], [7.157, 5.657, 11.482], [2.343, 9.119, 9.829], [10.346, 3.455, 6.431], [1.143, 9.414, 5.742], [2.781, 1.415, 10.152], [10.492, 9.875, 11.692], [4.306, 6.373, 5.875], [8.108, 4.556, 6.93], [7.948, 8.412, 7.563], [8.141, 2.042, 5.678], [9.404, 0.568, 11.773], [7.911, 2.807, 9.569], [8.845, 3.667, 10.583], [1.177, 3.518, 10.77], [5.669, 6.379, 11.481], [8.178, 8.204, 5.942], [5.768, 9.466, 11.065], [1.36, 10.481, 8.147], [1.685, 6.778, 5.748], [4.281, 10.101, 11.264], [6.256, 9.517, 9.522], [4.856, 6.1, 12.882], [8.206, 0.493, 6.232], [6.148, 6.028, 7.679], [0.929, 1.498, 15.472], [6.993, 0.261, 7.327], [1.667, 4.958, 12.844], [2.762, 10.391, 10.76], [1.627, 2.932, 8.276], [8.802, 3.104, 6.755], [10.283, 9.268, 10.158], [5.395, 8.51, 7.26], [6.852, 3.969, 9.181], [10.279, 0.494, 14.954], [4.691, 6.12, 10.192], [9.749, 0.4, 6.746], [2.838, 5.842, 6.402], [2.276, 2.889, 9.738], [8.588, 5.28, 10.737], [5.822, 0.495, 14.891], [6.639, 9.308, 7.995], [1.596, 1.596, 6.056], [1.037, 5.049, 11.35], [2.412, 4.269, 6.116], [5.912, 7.953, 11.535], [7.35, 1.564, 10.384], [9.667, 7.594, 5.753], [8.064, 9.692, 5.237], [3.299, 5.58, 9.519], [0.899, 9.18, 8.997], [7.376, 5.182, 8.247], [8.428, 5.945, 9.235], [8.535, 10.101, 18.828], [3.497, 3.961, 9.632], [4.421, 6.808, 22.887], [4.091, 8.558, 24.698], [2.942, 10.308, 24.272], [6.9, 5.058, 24.652], [3.304, 7.11, 18.858], [9.344, 8.561, 24.695], [6.942, 10.312, 22.692], [0.596, 10.2, 19.162], [0.279, 1.558, 23.166], [0.579, 5.04, 21.004], [5.535, 5.058, 23.174], [8.341, 1.687, 20.307], [2.945, 3.308, 24.27], [1.648, 5.064, 24.648], [8.377, 8.594, 20.846], [6.948, 6.802, 22.69], [2.349, 5.345, 17.426], [7.278, 10.327, 20.592], [4.418, 3.308, 22.879], [4.417, 10.311, 22.888], [9.67, 6.812, 22.882], [1.646, 1.558, 24.638], [9.343, 5.064, 24.699], [1.962, 10.189, 20.652], [0.56, 8.492, 21.024], [8.198, 6.809, 24.275], [5.533, 1.56, 23.177], [9.341, 1.554, 24.694], [8.197, 3.309, 24.28], [5.84, 8.688, 20.876], [1.693, 3.312, 22.686], [9.74, 5.169, 19.367], [1.774, 3.247, 20.607], [6.949, 3.309, 22.694], [10.065, 4.753, 17.266], [9.669, 3.312, 22.89], [0.524, 1.544, 21.0], [9.883, 1.293, 18.98], [9.663, 10.308, 22.877], [6.902, 8.558, 24.644], [9.81, 8.497, 19.286], [1.693, 10.306, 22.685], [1.697, 6.808, 22.686], [7.104, 3.4, 20.56], [7.206, 6.819, 20.605], [4.088, 1.563, 24.698], [4.769, 8.584, 18.967], [2.945, 6.807, 24.273], [3.031, 1.556, 20.835], [6.257, 2.504, 14.324], [2.03, 6.865, 20.607], [7.956, 9.124, 15.515], [8.604, 6.826, 19.08], [5.804, 6.832, 19.126], [0.284, 5.062, 23.171], [0.676, 6.924, 15.297], [1.65, 8.56, 24.642], [7.301, 4.22, 14.692], [2.87, 3.142, 18.779], [8.196, 10.308, 24.274], [6.899, 1.563, 24.653], [1.279, 3.622, 17.26], [6.322, 8.701, 17.269], [4.09, 5.054, 24.693], [0.283, 8.562, 23.167], [5.531, 8.56, 23.174], [7.99, 6.617, 16.358], [5.855, 1.54, 21.047], [5.816, 5.053, 20.966], [1.799, 9.218, 15.553], [4.555, 3.111, 13.597], [3.127, 8.512, 20.888], [4.006, 8.578, 13.909], [3.801, 10.14, 15.377], [1.009, 1.547, 17.121], [2.839, 4.08, 14.34], [7.112, 0.395, 16.886], [2.385, 1.2, 14.769], [4.611, 0.751, 17.053], [3.213, 3.463, 16.125], [5.941, 7.338, 14.975], [8.377, 5.049, 20.933], [8.764, 1.571, 17.275], [4.364, 1.499, 19.145], [1.958, 7.33, 16.871], [5.675, 5.051, 17.176], [5.6, 3.213, 19.1], [0.686, 6.833, 19.037], [3.799, 8.588, 16.931], [0.789, 3.148, 15.214], [2.006, 5.987, 10.432], [10.357, 8.53, 17.158], [0.307, 3.248, 19.12], [3.347, 10.17, 19.102], [4.441, 5.105, 18.789], [3.074, 5.047, 20.501], [10.177, 8.815, 15.042], [3.458, 6.217, 15.042], [8.028, 4.029, 18.732], [7.764, 4.458, 16.644]]}, "run_times": ["melt and quench of 2 cells with the learned potential PET-MAD, 64 runs (172 atoms): 2,159 to 5,336 s each on 4 vCPUs (AMD EPYC, Intel Xeon).", "r²SCAN relaxation, 128 runs (172 atoms): 265 to 5,356 s each on 16 vCPUs (AMD EPYC, Intel Xeon).", "HSE06 single point, 4 runs (172 atoms): 489 to 1,378 s each on 16 vCPUs (AMD EPYC, Intel Xeon)."]}